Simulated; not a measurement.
{"formula": "YSi", "space_group": "Cmcm", "property": "barrier to an atom's migration", "of": {"atom": "Si", "mechanism": "interstitial", "path": "the easiest"}, "method": {"name": "r²SCAN in a supercell, on paths from nudged elastic bands in the learned potential PET-OMat", "program": "The DFT code, with UPET 0.3.1 and ASE 3.30 for the paths"}, "notes": ["The barrier is the least energy, above the lowest form of one isolated interstitial, at which the hops that were found join into an endless path. The energy to make the interstitial, its binding to other defects, and zero-point motion are left out.", "Each energy has its own size correction, for the strain between the defect and its periodic copies, which the potential finds in a cell of 288 atoms.", "Within one search, any second potential only recalculates the energies, with no atom moved, and its figures aren't given here.", "The search follows a limited number of forms and hops, and can miss a lower path.", "Fixed settings of the search for hops, unless a run says otherwise: BFGS relaxes the defect's forms to 0.015 eV/Å or for 150 steps, whichever comes first. A band starts with 5 to 9 images between its ends, and has springs of 1 eV/Å² and the improved tangent. FIRE moves it to 0.3 eV/Å or for 25 steps, and then, with its top image climbing and looser limits for the others, to 0.04 eV/Å or for 80 steps. A band that passes a resting place is split there. A top image that hasn't settled is then moved on its own, by BFGS. A hop is given up if its ends relax to other places, if over 0.12 eV/Å is left on its top image, or if an atom jumps over 2.2 Å between images. In a larger cell BFGS relaxes each form and saddle to 0.01 eV/Å or for 110 steps, with a saddle kept from moving along its band. Any band still running 120 minutes into the search is stopped, and so is any relaxation at 180 minutes.", "Fixed settings of DFT's correction of a hop: it takes up to 10 quasi-Newton steps, which start from the potential's force constants and move no atom over 0.2 Å. They end once the next is predicted to change the energy by under 0.02 eV, or 0.06 after the last that is allowed, and that change is added. A saddle whose first forces reach 0.15 eV/Å (rms) is also tested by a step off it, if any step is left."], "values": {"barrier_eV": 0.77, "path_crosses_the_crystal": "along c", "hops_calculated_in_DFT": [{"between": "form A and form A", "length_Å": 3.84, "direction": "along c", "saddle_above_the_lowest_form_eV": 0.77}], "neighbours_of_the_moving_atom": {"at_the_limiting_saddle": "1 Si at 2.21 Å and 3 Y at 2.44 to 2.63 Å", "nearest_other_atom_there": "Y at 3.09 Å", "nearest_Si_there_had_they_not_moved": "1.80 Å"}, "size_correction_in_the_barrier_eV": -0.15, "by_the_learned_potential_alone": {"barrier_eV": 0.54, "energies_along_the_limiting_hop_without_size_correction_eV": [0.0, 0.39, 0.68, 0.56, 0.46, 0.54, 0.68, 0.38, 0.0], "limiting_hop_bows_by_Å": 0.1}}, "structure": {"cell": {"a": 4.287, "b": 10.561, "c": 3.84}, "sites": [["Y", "4c", 0, 0.1404, 0.25], ["Si", "4c", 0, 0.4244, 0.25]], "relaxed_in": "r²SCAN", "starting_structure": "a calculated one from the Materials Project"}, "ground_state": {"method": "r²SCAN", "program": "dft", "energy_above_hull_meV_per_atom": 0, "magnetic_order": "none"}, "notes_on_the_results": {"notes": ["The supercell has 48 atoms and repeats every 10.6 Å, with the crystal's lattice held. The interstitial is neutral, since the crystal is a metal. PET-MAD was tried first, but didn't reach the saddle of a hop that might decide the barrier.", "The potential's own values, the hops' lengths and the size corrections come from structures that the learned potential PET-OMat relaxed and DFT didn't. The potential was trained on PBE.", "As the potential relaxes it, without DFT, the interstitial can rest in several forms. Form A is at (0.00, 0.71, 0.25), with 2 Si at 2.39 Å and 4 Y at 2.56 to 2.63 Å. Form B, which is 0.17 eV higher, is at (0.50, 0.32, 0.25), with 2 Si at 2.38 Å and 4 Y at 2.51 to 2.81 Å.", "In the potential, and before any correction for the cell's size, the limiting hop has a resting place on the way, 0.22 eV below the saddle.", "On the potential's interstitial and saddle, r²SCAN found forces of 0.09 eV/Å (rms). Relaxing them in r²SCAN moved atoms by up to 0.09 Å. That took 1 step for the interstitial and 1 step for the saddle.", "Joining hops into one network in all three directions takes 1.22 eV, by a calculation that rests partly on structures which only the potential relaxed."]}, "run_times": {"this_property": ["The learned potential PET-MAD, relaxations and nudged elastic bands for an interstitial's hops (49 atoms, at least 24 paths, minima and saddles relaxed again with 289 atoms): 66 min on 16 vCPUs (Intel Xeon).", "The learned potential PET-OMat, relaxations and nudged elastic bands for an interstitial's hops (49 atoms, at least 32 paths, minima and saddles relaxed again with 289 atoms): 45 min on 16 vCPUs (Intel Xeon).", "The learned potential PET-OMat, finite-difference Hessian to precondition DFT's steps, 2 runs (49 atoms): 19 to 26 s each on 4 vCPUs.", "r²SCAN single point, 4 runs (49 atoms, 48 k-points): 25 to 44 s each on 16 vCPUs (AMD EPYC), summing to 2.2 min.", "Together these used 30 vCPU-hours."]}}